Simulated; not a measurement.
{"formula": "FeCo2", "space_group": "C2/m", "property": "magnetic ground state among collinear orders", "method": {"name": "r²SCAN", "program": "dft", "known_error": "On metals of V to Ni other than oxides and halides in our tests, it told rightly whether a magnet has a net moment or is an antiferromagnet in 82 of 96, made strong magnets' net moments 14% too large on average, and gave moments to 13 of 22 that have no magnetic order. Its competing phases and elements may have used any of our builds. Put on one zero, their energies agreed within 0.13 meV per atom in nine of ten, but about one magnetic run in fifty ended in another state."}, "notes": ["The moments are spins alone, and a site's is that within a sphere whose radius is about 0.4 of its atom's shortest bond.", "A label such as Co1 counts that element's sites, in the structure's order.", "Moments that are too large can reverse the polarisation's sign, as they do in iron.", "r²SCAN puts the magnetic metals Cr, Fe and Co too low in energy beside many of their compounds, so one that has been made can seem unstable, most of all where that element is among its competing phases.", "In our tests r²SCAN made most magnetic metals' net moments too large, a few by over half. A weak moment can be several times too large, and even a large one may not be real."], "caution": "Some of these results are doubtful; see the notes after them.", "structure": {"cell": {"a": 8.948, "b": 2.814, "c": 5.656, "beta": 108.7}, "sites": [["Fe", "4i", 0.1644, 0, 0.0857], ["Co", "4i", 0.1685, 0, 0.5846], ["Co", "4i", 0.5018, 0, 0.7496]], "relaxed_in": "r²SCAN", "starting_structure": "a calculated one from the Alexandria database"}, "values": {"magnetic_order": "ferromagnetic", "kind_of_order_is_decided_in_this_method": true, "net_moment_μB_per_formula_unit": 6.59, "magnetisation_T": 2.28, "site_moments_μB": {"Fe": 2.94, "Co1": 2.03, "Co2": 1.98}, "spin_polarisation_at_fermi_level_percent": -62, "list_of_orders": [{"order": "parallel spins", "energy_meV_per_magnetic_atom": 0}, {"order": "spins opposed in none of the Co1–Fe pairs at 2.43 Å, all of the Co1–Co1 pairs at 2.43 Å, none of the Co2–Fe pairs at 2.44 Å and half of the Co1–Co2 pairs at 2.45 Å", "energy_meV_per_magnetic_atom": 166}, {"order": "spins opposed in none of the Co1–Fe pairs at 2.43 Å, none of the Co1–Co1 pairs at 2.43 Å, none of the Co2–Fe pairs at 2.44 Å and half of the Co1–Co2 pairs at 2.45 Å", "energy_meV_per_magnetic_atom": 196}, {"order": "spins opposed in all of the Co1–Fe pairs at 2.43 Å, all of the Co1–Co1 pairs at 2.43 Å, none of the Co2–Fe pairs at 2.44 Å and none of the Co1–Co2 pairs at 2.45 Å", "energy_meV_per_magnetic_atom": 289}, {"order": "Co opposed to Fe (spins opposed in all of the Co1–Fe pairs at 2.43 Å, none of the Co1–Co1 pairs at 2.43 Å, all of the Co2–Fe pairs at 2.44 Å and none of the Co1–Co2 pairs at 2.45 Å)", "energy_meV_per_magnetic_atom": 444}]}, "ground_state": {"method": "r²SCAN", "program": "dft", "energy_above_hull_meV_per_atom": 38}, "notes_on_the_results": {"notes": ["By their coarse meshes of k-points, the list's energies can be several meV off.", "The polarisation is averaged over about 0.1 eV, and is negative since it favours the minority spin.", "Another structure of this formula, one from Alexandria in space group P4/mmm, lies 27 meV per atom below the crystal.", "This is the lowest state found from 36 collinear starts. The list's distances and energies, per Fe or Co atom, are from rougher runs with fewer k-points, on the structure relaxed from parallel spins. With the two compared states relaxed and with the full k-points, the best other state lies 154 meV per Fe or Co atom higher. The list leaves out further states, from +227 up."]}}